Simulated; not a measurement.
{"formula": "VMo2S4", "space_group": "C2/m", "property": "refractive index and optical absorption", "method": {"name": "r²SCAN by independent particles, moved to HSE06's gap, without excitons, local fields, phonons or spin–orbit coupling", "program": "dft"}, "notes": ["Optical spectrum by independent particles, in the DFT code with r²SCAN, without excitons, local fields, phonons or spin–orbit coupling. Every transition is moved up by 0.69 eV, which makes the least direct gap 0.83 eV, as in HSE06. That is also its band gap.", "HSE06 can open a false gap in a magnetic chalcogenide, pnictide or intermetallic compound of V, Cr, Fe, Co or Ni that is really a metal, or make a real gap far too wide: in one of our tests three times the measured one.", "The remaining notes are on the crystal's structure and ground state.", "r²SCAN can choose the wrong magnetic order, or give one to a crystal that really has none."], "caution": "Some of these results are doubtful; see the notes after them.", "structure": {"cell": {"a": 13.026, "b": 3.256, "c": 5.961, "beta": 113.73}, "sites": [["V", "2a", 0, 0, 0], ["Mo", "4i", 0.2571, 0, 0.3154], ["S", "4i", 0.1087, 0, 0.4483], ["S", "4i", 0.3616, 0, 0.0229]], "relaxed_in": "r²SCAN", "starting_structure": "a measured one from the Crystallography Open Database"}, "values": {"refractive_index_at_589_nm": null, "onset_of_direct_absorption_at_1_per_μm_eV": null}, "ground_state": {"method": "r²SCAN", "program": "dft", "energy_above_hull_meV_per_atom": 21, "magnetic_order": "antiferromagnetic"}, "notes_on_the_results": {"notes": ["The unshifted direct gap is under 0.15 eV. The dipoles grow as one over that gap, and a shift doesn't shrink them, so the absorption near the edge can be far too high. So none of the figures in these notes is given as a value.", "The transition across r²SCAN's least direct gap is weak: its Kane energy 2|p|²/m is 0.08 eV, as a mean over polarisations. The first one at that point whose mean Kane energy is 1 eV or more lies 2.28 eV higher.", "Averaged over polarisations, absorption reaches 1 per μm (10⁴ cm⁻¹) at 0.83 eV, which is at the band gap of 0.83 eV, and 10 per μm at 1.05 eV. At 589 nm (2.10 eV) it is 34 per μm.", "Some polarisation reaches 1 per μm at 0.83 eV, and at 0.97 eV all of them do, a spread of 0.14 eV.", "Up to 8 eV, the mean ε₂ has peaks of 21 at 1.2 eV, 13 at 2.2 eV and 11 at 6.2 eV.", "With the ions held, the mean permittivity is 19.79 in the static limit, for a long-wave index of 4.45 and a birefringence of 1.502. At 589 nm the mean refractive index is 3.87 (3.72 at 10° from b, 3.82 at 57° from a and 4.17 at 34° from a), with a birefringence of 0.450. That photon's energy lies above the direct gap, so the index there is the real part of a complex one, and can change fast with the wavelength. The mean index doesn't rise from 656 nm to 486, where it is 4.11 and 3.51, so it has no Abbe number.", "Sunlight (AM1.5G) offers 52.8 mA/cm² above the band gap of 0.83 eV, of which a film 500 nm thick on a mirror, with no reflection at its front, absorbs 52.5. With only the radiative loss of a perfect absorber with that gap, the film's efficiency would be 26.5%.", "The shift exceeds the gap that it corrects, so the strength of the absorption near the edge is uncertain. In a magnet one shift for all transitions is crude, and those within an ion's own shell, which colour many such crystals, are missing. Its magnetic order, with its orbitals, has less symmetry than the given structure, and so adds to any difference between polarisations. Domains, or warmth, would average that part out.", "The remaining notes are on the crystal's structure and ground state.", "In its magnetic order, a distortion strains the crystal by up to 0.2%, which is averaged out in the structure that is given.", "Calculated moments can open a gap as narrow as this crystal's in one that is really a metal, as r²SCAN's do in TaSe₂, though a real gap may also be wider."], "on_the_method": {"known_error": "Our tests don't cover a spectrum that fails its checks."}}, "run_times": {"this_property": ["HSE06 single point with band energies, 3 runs (14 atoms, 36 k-points, spin-polarised): from 3.1 min (bands at 7 k-points) to 16 min (bands at 5 k-points) on 16 vCPUs (AMD EPYC), summing to 22 min.", "PBEsol+U single point, 2 runs (14 atoms, 12 k-points, spin-polarised): 4 to 11 s each on 4 vCPUs (AMD EPYC).", "PBEsol+U search for the lowest filling of the orbitals (14 atoms, 12 k-points, spin-polarised, light settings): 34 s on 4 vCPUs (AMD EPYC).", "r²SCAN single point with independent-particle optics, 2 runs (14 atoms, 210 k-points, spin-polarised): 31 s (1 k-point for the optics, 47 empty bands) and 25 min (78 empty bands) on 16 vCPUs (AMD EPYC).", "Together these used 13 vCPU-hours."]}}